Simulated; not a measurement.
{"formula": "MnVO4·H2O", "space_group": "C2/c", "property": "magnetic ground state among collinear orders", "method": {"name": "r²SCAN+U (U = 1.7 eV on Mn and 1 eV on V)", "program": "dft", "known_error": "On oxides and halides with a U in our tests, it told rightly whether a magnet has a net moment or is an antiferromagnet in 158 of 184, missed measured ordered moments by 0.3 μB on average, and gave an order to 10 of 11 that really have none. Its competing phases and elements may have used any of our builds. Put on one zero, their energies agreed within 0.13 meV per atom in nine of ten, but about one magnetic run in fifty ended in another state."}, "notes": ["The moments are spins alone, and a site's is that within a sphere whose radius is about 0.4 of its atom's shortest bond.", "In our tests on oxides, the gap in r²SCAN with a U missed measured ones by 0.5 eV on average, and was about as often too wide as too narrow."], "caution": "Some of these results are doubtful; see the notes after them.", "structure": {"cell": {"a": 7.061, "b": 8.052, "c": 7.656, "beta": 112.37}, "sites": [["Mn", "4c", 0.25, 0.25, 0], ["V", "4e", 0, 0.0699, 0.25], ["O", "4e", 0, 0.6037, 0.25], ["O", "8f", 0.0411, 0.1895, 0.0846], ["O", "8f", 0.2133, 0.0515, 0.8546], ["H", "8f", 0.0798, 0.4694, 0.7005]], "relaxed_in": "r²SCAN+U (U = 1.7 eV on Mn and 1 eV on V)", "starting_structure": "a calculated one from the Open Quantum Materials Database"}, "values": {"magnetic_order": "antiferromagnetic", "kind_of_order_is_decided_in_this_method": true, "net_moment_μB_per_formula_unit": 0.0, "site_moments_μB": {"Mn": [3.28, -3.28]}, "list_of_orders": [{"order": "the ground state's order (spins opposed in all of the Mn–Mn pairs at 4.10 Å and all at 5.35 Å)", "energy_meV_per_magnetic_atom": -13.6}, {"order": "spins opposed in half of the Mn–Mn pairs at 4.10 Å and all at 5.35 Å", "energy_meV_per_magnetic_atom": -9.1}, {"order": "spins opposed in all of the Mn–Mn pairs at 4.10 Å and half at 5.35 Å", "energy_meV_per_magnetic_atom": -8.8}, {"order": "spins opposed in all of the Mn–Mn pairs at 4.10 Å and none at 5.35 Å", "energy_meV_per_magnetic_atom": -8.3}, {"order": "parallel spins", "energy_meV_per_magnetic_atom": 0}]}, "ground_state": {"method": "r²SCAN+U", "program": "dft", "energy_above_hull_meV_per_atom": 0}, "notes_on_the_results": {"notes": ["By their coarse meshes of k-points, the list's energies can be several meV off.", "Spins are opposed in all of the Mn–Mn pairs at 4.10 Å and in all at 5.35 Å. The spins form alternating (100) layers, 3.3 Å apart.", "This is the lowest state found from eight collinear starts. The list's distances and energies, per Mn, are from rougher runs with fewer k-points, on the structure relaxed from parallel spins. With the full k-points, and relaxed only where that promised a gain, this state lies 13.6 meV per Mn below parallel spins. Relaxing this order promised next to no gain, so its structure is the one to which the parallel start relaxed. The list leaves out further states, from −4.6 up.", "The electrons with a U may settle in several states, and this is the lowest that a search found in this cell."]}}